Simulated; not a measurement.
{"formula": "CuFe2S3", "space_group": "Pnma", "property": "magnetocrystalline anisotropy and orbital moments", "method": {"name": "r²SCAN with spin–orbit coupling, by second variation with a local stand-in for r²SCAN's exchange–correlation kernel in the spins' response", "program": "dft", "known_error": "On insulators with first-row d³ or high-spin d⁵ ions in our tests, it missed the measured anisotropy by up to 0.35 meV per magnetic atom."}, "notes": ["Orbital moments are means over a site's atoms, within atomic spheres, in second variation, and positive where parallel to the atom's spin.", "The finest k-mesh has 432 points, with 237 empty bands and a smearing of 0.05 eV.", "The anisotropy is for 0 K, and includes the dipolar energy. We haven't tested the orbital moments against measurements.", "An element's sites are numbered as they come in the structure.", "The remaining notes are on the crystal's structure and ground state.", "r²SCAN's large moments can open a gap in a chalcogenide or pnictide of Fe, Co or Ni that is really a metal, as FeSe is, though a real gap may also be over twice as wide.", "r²SCAN can choose the wrong magnetic order, or give one to a crystal that really has none."], "caution": "Some of these results are doubtful; see the notes after them.", "values": {"anisotropy_constant_MJ_per_m3": 0.45, "anisotropy_energy_meV_per_magnetic_atom": 0.15, "easy_axis": "c", "hard_axis": "a", "direction_is_clear_of_the_known_error": false, "orbital_moments_μB": {"spins along c": {"Fe": 0.043}, "spins along b": {"Fe": 0.037}}}, "structure": {"cell": {"a": 6.224, "b": 11.027, "c": 6.426}, "sites": [["Cu", "4c", 0.1194, 0.25, 0.0812], ["Fe", "8d", 0.1326, 0.0858, 0.5829], ["S", "4c", 0.2548, 0.25, 0.4103], ["S", "8d", 0.2357, 0.5857, 0.4104]], "relaxed_in": "r²SCAN", "starting_structure": "a measured one from the Crystallography Open Database"}, "ground_state": {"method": "r²SCAN", "program": "dft", "energy_above_hull_meV_per_atom": 0, "magnetic_order": "antiferromagnetic"}, "notes_on_the_results": {"notes": ["In the calculated order, spins are parallel out to 2.73 Å, and opposed in all of the Fe–Fe pairs at 3.62 Å and in all at 3.78 Å. The real crystal's pattern can be another.", "Spin–orbit coupling is added to the collinear state by second variation. In r²SCAN the spin moments within atomic spheres are Fe ±3.24, S2 ±0.05 μB. Without spin–orbit coupling, and on a rough k-mesh, the gap is about 0.8 eV.", "The easiest direction comes out as c. Spins along b cost 0.153 meV per magnetic atom more, and along a, the hardest, 0.255. The barrier between the first two is K = 0.45 MJ/m³. In our tests on insulators semilocal functionals have missed by as much as this K, so which direction is easiest is in some doubt.", "In meV per magnetic atom, the energy along b less that along c is made of +0.178 from spin–orbit coupling in second variation and −0.025 from the dipolar fields of every atom's moment, an anion's too (without a sample's shape). Half the change in each element's spin–orbit energy is Cu −0.003, Fe +0.197, S −0.018. That splits what two elements cause together equally between them, and would add up to the first part if second order were exact."]}, "run_times": {"this_property": ["r²SCAN single point with force-theorem magnetic anisotropy, 2 runs (24 atoms, 54 k-points, spin-polarised): 94 s and 3.9 min (432-point k-mesh for the non-self-consistent bands) on 16 vCPUs (AMD EPYC).", "pymatgen, Ewald sums of magnetic dipoles: 1 s on 4 vCPUs (AMD EPYC).", "Together these used 87 vCPU-minutes."]}}